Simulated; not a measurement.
{"formula": "KSrNb2O6F", "space_group": "Immm", "property": "electric field gradients and quadrupole couplings", "method": {"name": "r²SCAN", "program": "dft", "known_error": "In our tests on 74 crystals, 83 quadrupole couplings of various elements lay typically 10% from the measured ones, and within 25% four times in five, though small ones can be far off."}, "notes": ["The gradients are for atoms at rest. Vzz is the tensor's principal value of largest size. A coupling is the size of eQVzz/h, for the isotope's tabulated quadrupole moment Q (Stone, IAEA, INDC(NDS)-0833, 2021). A site's number counts its element's sites in the structure's order.", "The remaining notes are on the crystal's structure and ground state.", "The gap in r²SCAN is typically 20 to 30% too narrow, by our tests."], "caution": "Some of these results are doubtful; see the notes after them.", "structure": {"cell": {"a": 3.861, "b": 7.682, "c": 22.413}, "sites": [["K", "4i", 0, 0, 0.2351], ["Sr", "2a", 0, 0, 0], ["Sr", "2d", 0.5, 0, 0.5], ["Nb", "8l", 0, 0.2529, 0.3929], ["O", "4i", 0, 0, 0.4091], ["O", "4j", 0.5, 0, 0.0794], ["O", "8l", 0, 0.248, 0.0847], ["O", "8l", 0, 0.2743, 0.3146], ["F", "4h", 0, 0.2321, 0.5]], "relaxed_in": "r²SCAN", "starting_structure": "a measured one from the Crystallography Open Database"}, "values": {"sites": {"K": {"Vzz_1e21_V_per_m2": -2.32, "asymmetry": 0.1, "isotope": "39K", "quadrupole_coupling_size_MHz": 3.38, "highest_NQR_line_MHz": 1.69}, "Sr1": {"Vzz_1e21_V_per_m2": -4.28, "asymmetry": 0.86, "isotope": "87Sr", "quadrupole_coupling_size_MHz": 31.6, "highest_NQR_line_MHz": 4.93}, "Sr2": {"Vzz_1e21_V_per_m2": 1.43, "asymmetry": 0.51, "isotope": "87Sr", "quadrupole_coupling_size_MHz": 10.5, "highest_NQR_line_MHz": 1.72}, "Nb": {"Vzz_1e21_V_per_m2": 6.1, "asymmetry": 0.21, "Vzz_axis": "towards a neighbouring O", "isotope": "93Nb", "quadrupole_coupling_size_MHz": 47.2, "highest_NQR_line_MHz": 7.84}, "O1": {"Vzz_1e21_V_per_m2": 3.07, "asymmetry": 0.19, "isotope": "17O", "quadrupole_coupling_size_MHz": 1.9, "highest_NQR_line_MHz": 0.565}, "O2": {"Vzz_1e21_V_per_m2": 3.47, "asymmetry": 0.07, "isotope": "17O", "quadrupole_coupling_size_MHz": 2.15, "highest_NQR_line_MHz": 0.644}, "O3": {"Vzz_1e21_V_per_m2": 3.46, "asymmetry": 0.12, "isotope": "17O", "quadrupole_coupling_size_MHz": 2.14, "highest_NQR_line_MHz": 0.641}, "O4": {"Vzz_1e21_V_per_m2": -2.31, "asymmetry": 0.03, "isotope": "17O", "quadrupole_coupling_size_MHz": 1.43, "highest_NQR_line_MHz": 0.428}, "F": {"Vzz_1e21_V_per_m2": 3.13, "asymmetry": 0.01}}}, "ground_state": {"method": "r²SCAN", "program": "dft", "energy_above_hull_meV_per_atom": 1, "magnetic_order": "none"}, "notes_on_the_results": {"notes": ["By Löwdin's projections, Nb's d orbitals hold 3.07 electrons, and dxy + dx²−y² − (dxz + dyz)/2 − dz² is −0.18, with z along the axis of Vzz. These counts move charge from anions to cations, so they compare only between sites with like neighbours, and to about 0.03 electron. A positive imbalance makes Vzz more positive, but uneven p orbitals, which aren't counted, often outweigh it.", "Where the asymmetry is near 1, Vzz's sign and axis say little."]}, "run_times": {"this_property": ["r²SCAN single point with electric field gradients (22 atoms, 120 k-points): 28 s on 4 vCPUs (AMD EPYC).", "r²SCAN single point (22 atoms, 120 k-points): 35 s on 4 vCPUs (AMD EPYC).", "Together these used 4.2 vCPU-minutes."]}}